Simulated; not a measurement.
{"step": "Ir(cyclo[C(CHCH3)CHCHCHCH])(cod)* → Ir(cod)* + cyclo[C(CHCH3)CHCHCHCH]*", "abbreviations": {"cod": "1,5-cyclooctadiene, C8H12"}, "face": "IrAl(110)", "about": "Part of a network of reactions for the thermal atomic layer deposition of IrAl on itself. The slab was cut from the crystal at rev-vdW-DF2's lattice (a = 3.006 Å), and is 6.5 Å thick, with its lowest 50% of atoms held and Al and Ir outermost. In rev-vdW-DF2 it had the lowest surface energy, by only 1 to 3%, of 8 endings of 5 low-index faces that aren't polar, each in its smallest cell, at chemical potentials midway between those of the film's equilibria with its two neighbouring solids. In rev-vdW-DF2's tests of this slab with Cl, CO and an adatom, a finer k-mesh than the energies' moved an energy of adsorption by up to 0.04 eV (2.2%), a wider cell (where the site was the same) by 0.02 eV (1.0%), and more held layers by 0.08 eV (4.1%), where the percentages are of those energies' mean size.", "method": "Plane-wave PAW DFT in our DFT code. rev-vdW-DF2 made the structures and vibrations, from starts that learned potentials proposed, and r²SCAN+rVV10, optB88-vdW and RPBE are single points on those structures. optB88-vdW is close kin to rev-vdW-DF2, so their agreement shows little, and RPBE has no dispersion, so it binds large fragments too weakly. A star marks what is adsorbed. Each fragment is alone in its cell on a clean face, where a film that grows is crowded and rough. Energies are electronic, with no zero-point energy unless they say so. The slab is Al56Ir56, with its lowest 56 atoms held, in a cell of 1.79 nm² by 25 Å, with a dipole correction. Its k-mesh is 2×2 shifted for structures and 2×2 shifted for energies, which are extrapolated from a Gaussian smearing of 0.2 eV. Each energy had a search for lower electronic states. rev-vdW-DF2's also tested for a magnet, and the other methods have spin only where it found one. Wavenumbers are with the slab held still, so by the reduced mass the stretch of a bond to one of its atoms is too low, by up to about half where that atom is much the lighter. Reactants and products are each at their lowest found, and apart, from runs that aren't among those timed here. Atoms count as bonded within 1.22 times the sum of their covalent radii plus 0.1 Å, and hollows of different stacking aren't told apart.", "search": "The learned potential PET-MAD began 32 scans, and refined the lowest, which it also tried at 24 other places. Another learned potential climbed from 32 copies of the lowest tops. DFT tried 2 of the lowest paths, and a lower one may exist. Moves between sites and conformers are taken to be faster than the step. One calculator jumped between all these structures, which is the likely cause of any warning on its trajectory's energy.", "known_errors": ["Against 15 barriers of small molecules on Ru, Rh, Ir and NiAl, derived from measurements (three are those of functionals that match molecular beams, one of them RPBE), the mean absolute error was 0.41 eV (46% of the mean size) in rev-vdW-DF2, 0.50 (55%) in r²SCAN+rVV10, 0.35 (39%) in optB88-vdW and 0.16 (18%) in RPBE. On average rev-vdW-DF2 put the 7 from the gas 0.56 eV (77%) too low, the 5 splittings on the surface 0.29 eV (31%) too low and the 3 recombinations 0.28 eV (22%) too high. In rev-vdW-DF2, 29 differences between them of over 0.2 eV (0.87 on average) were 58% off, and 86% had the right sign. So rev-vdW-DF2 missed our pass mark (0.2 eV and 25%, with differences under 50% off and 85% right in sign). RPBE met it. Trends between faces are barely tested. No measured case had a halogen, a precursor or a large ligand, or was on Mo or a silicide.", "In all 26 whole reactions that were checked against tabulated enthalpies (of metal halides, carbonyls and RuO₄), all four methods put the way from the gaseous precursor to the film too far uphill, by a mean 1.6 to 1.9 eV a molecule (47% to 57% of the mean size). Their spread doesn't show this error, and how it's shared among the steps is unknown.", "A random 162 steps were searched again on PET-MAD alone, about three times as hard and from another seed. In rev-vdW-DF2 its top was over 0.1 eV lower (about 14% of a typical barrier) in 24, and that much higher in 11. Only 10 of the lower ones were converged saddles that lead to the products, and those were at most 0.5 eV lower.", "As a test of the program alone, VASP made r²SCAN+rVV10 single points on the same structures for 1099 steps of smaller fragments without spin. Its barriers differed from our DFT code's by a mean 0.004 eV (0.6% of their mean size), and by at most 0.03."], "outcome": "The top is a saddle that was converged on DFT's forces, with a negative curvature along its mode. DFT relaxations from its two sides gave the structures before and after it. Those could stop at 0.05 eV/Å, so either may be a shelf and no true minimum.", "top_above_the_reactants_eV": {"rev-vdW-DF2": 0.13, "r²SCAN+rVV10": 0.1, "optB88-vdW": 0.08, "RPBE": 0.08, "range": "0.05 eV, of values near zero (0.05 eV without RPBE)"}, "reaction_energy_eV": {"rev-vdW-DF2": -0.98, "r²SCAN+rVV10": -1.06, "optB88-vdW": -1.02, "RPBE": -1.51, "range": "0.53 eV, 46% of their mean size (0.08 eV without RPBE)", "signs": "agree"}, "rates": {"about": "By transition-state theory, at kT/h over the highest in free energy of the top and the two sides, with no tunnelling, diffusion or count of equivalent paths. Where two fragments meet, a constant is per site, and is to be multiplied by both coverages. The adsorbate's atoms vibrate harmonically on a rigid slab, with imaginary modes and those under 50 cm⁻¹ raised to that, which understates the entropy of what is loosely bound.", "°C": [200, 300, 400], "forward": {"rev-vdW-DF2_zero_point_change_to_the_top_eV": -0.04, "rev-vdW-DF2_prefactor_over_the_top_at_300_°C_per_s": "2.5e+13", "log10_rate_constant_per_s": {"rev-vdW-DF2": [12.3, 12.6, 12.8], "r²SCAN+rVV10": [12.7, 12.9, 13.0], "optB88-vdW": [12.9, 13.0, 13.1], "RPBE": [12.9, 13.0, 13.1], "range": [0.6, 0.4, 0.3], "range_without_RPBE": [0.6, 0.4, 0.3]}}, "backward": {"rev-vdW-DF2_zero_point_change_to_the_top_eV": -0.08, "rev-vdW-DF2_prefactor_over_the_top_at_300_°C_per_s": "1.0e+12", "log10_rate_constant_per_s": {"rev-vdW-DF2": [0.9, 2.9, 4.3], "r²SCAN+rVV10": [0.4, 2.5, 3.9], "optB88-vdW": [1.1, 3.1, 4.4], "RPBE": [-4.2, -1.3, 0.7], "range": [5.3, 4.4, 3.7], "range_without_RPBE": [0.7, 0.6, 0.5]}}}, "in_rev-vdW-DF2": {"apart": {"Ir(cyclo[C(CHCH3)CHCHCHCH])(cod)*": "Ir to 2 Al and 2 Ir; C to 1 Ir (×3); C to 1 Al (×3)", "Ir(cod)*": "Ir to 2 Al and 2 Ir", "cyclo[C(CHCH3)CHCHCHCH]*": "C to 1 Al; C to 1 Ir (×4)"}, "along_the_path": {"before": {"eV_against_the_top_on_the_structures_mesh": -0.14, "parting_Ir1–C11_Å": 2.31, "bonded": "Ir to 2 Al and 2 Ir; C to 1 Ir (×3); C to 1 Al (×3)"}, "top": {"eV_against_the_top_on_the_structures_mesh": 0.0, "parting_Ir1–C11_Å": 2.79, "bonded": "Ir to 2 Al and 2 Ir; C to 1 Ir (×2); C to 1 Al (×2)"}, "after": {"eV_against_the_top_on_the_structures_mesh": -0.86, "parting_Ir1–C11_Å": 4.22, "bonded": "Ir to 2 Al and 2 Ir; C to 1 Ir (×4); C to 1 Al (×2)"}}, "at_the_top": {"bonds_to_the_slab_Å": {"Ir1–Al(s)": [2.4, 2.55], "Ir1–Ir(s)": [2.9, 2.93], "C6–Ir(s)": [2.21], "C8–Al(s)": [2.37], "C13–Ir(s)": [2.39], "C15–Al(s)": [2.35]}, "own_bonds_Å": {"C2–C6": 1.52, "C6–C8": 1.47, "C8–C9": 1.46, "C9–C11": 1.43, "C11–C13": 1.44, "C8–C15": 1.42, "C13–C15": 1.47, "Ir1–C17": 2.21, "Ir1–C19": 2.21, "C17–C19": 1.41, "C19–C21": 1.51, "C21–C24": 1.54, "Ir1–C27": 2.21, "C24–C27": 1.52, "Ir1–C29": 2.2, "C27–C29": 1.41, "C29–C31": 1.51, "C17–C34": 1.52, "C31–C34": 1.55}, "bader_charge_e": -1.22, "bader_charges_e": {"Ir1": -0.53, "C2": 0.02, "C6": -0.08, "C8": -0.14, "C9": -0.13, "C11": -0.18, "C13": -0.1, "C15": -0.24, "C17": -0.1, "C19": -0.07, "C21": 0.04, "C24": 0.05, "C27": -0.08, "C29": -0.1, "C31": 0.05, "C34": 0.05}, "work_function_eV": {"clean": 5.18, "with_it": 4.17}, "d_band_centre_of_the_bonded_atoms_when_clean_eV": -1.7, "largest_move_of_a_slab_atom_Å": 0.22, "wavenumbers_cm-1": "27i 47 54 69 81 94 98 110 113 166 183 185 214 219 223 232 236 285 289 304 321 360 414 433 463 466 492 529 553 610 632 658 669 679 688 721 737 767 785 805 819 836 847 848 868 879 917 939 951 958 967 969 975 994 996 1009 1030 1051 1061 1076 1145 1148 1159 1168 1179 1193 1214 1221 1257 1279 1283 1305 1308 1316 1319 1341 1341 1346 1357 1402 1412 1420 1427 1436 1437 1452 1457 1463 2887 2893 2900 2906 2924 2925 2937 2948 2953 2954 2965 2979 2986 3004 3006 3017 3031 3033 3060 3063", "structure_Å": "Ir1 0.00 0.00 1.84; C2 5.26 5.16 2.79; H3 5.52 6.22 2.70; H4 6.13 4.58 2.44; H5 5.13 4.91 3.86; C6 3.98 4.84 2.02; H7 3.15 5.44 2.43; C8 3.60 3.42 2.07; C9 2.23 2.92 2.10; H10 1.39 3.52 2.46; C11 2.31 1.51 2.25; H12 1.57 0.91 2.81; C13 3.66 1.06 2.04; H14 4.02 0.13 2.49; C15 4.46 2.28 2.03; H16 5.54 2.30 2.18; C17 -0.64 1.11 3.65; H18 -0.39 2.16 3.47; C19 -1.78 0.63 2.98; H20 -2.35 1.35 2.39; C21 -2.57 -0.58 3.43; H22 -3.18 -0.31 4.31; H23 -3.29 -0.81 2.62; C24 -1.71 -1.82 3.72; H25 -2.30 -2.72 3.47; H26 -1.49 -1.89 4.80; C27 -0.41 -1.87 2.94; H28 -0.33 -2.71 2.24; C29 0.81 -1.32 3.40; H30 1.73 -1.78 3.01; C31 0.95 -0.60 4.72; H32 1.95 -0.14 4.76; H33 0.93 -1.32 5.56; C34 -0.12 0.50 4.94; H35 -0.97 0.09 5.51; H36 0.31 1.30 5.57; Al(s) -1.24 -0.84 -0.04; Al(s) 1.36 0.98 -0.09; Ir(s) 1.33 -1.62 -0.17; Ir(s) -1.09 1.85 -0.17; Ir(s) 3.84 5.40 -0.12; Al(s) 3.89 2.78 -0.20; Ir(s) 3.88 0.13 -0.15"}}, "notes": ["Whatever has over nine atoms other than H is in a wider cell than the rest. Each energy is taken against its own cell's clean slab."], "doubts": ["Some of these results are doubtful; see the notes after them."], "notes_on_the_results": {"doubts": ["Ir(cyclo[C(CHCH3)CHCHCHCH])(cod)* has a ring that lies on the slab, and holds its Ir by only one carbon, so it's well on the way to splitting."]}, "run_times": ["a search for a fragment's poses with the learned potential PET-MAD (148 atoms): 1,572 s on 16 vCPUs (AMD EPYC).", "a search for a step's saddles with the learned potential PET-MAD (148 atoms): 2,296 s on 16 vCPUs (AMD EPYC).", "rev-vdW-DF2 search for a saddle and its ends in our DFT code, with the learned potential PET-MAD choosing the steps, 2 runs (148 atoms): 655 to 1,950 s each on 16 vCPUs (AMD EPYC, Intel Xeon).", "rev-vdW-DF2 relaxation of a slab in our DFT code (112 atoms): 81 s on 16 vCPUs (AMD EPYC).", "rev-vdW-DF2 single point on a slab in our DFT code, with a search for lower electronic states, 3 runs (112 to 148 atoms): 57 to 543 s each on 16 vCPUs (AMD EPYC).", "r²SCAN+rVV10 single point on a slab in our DFT code, with a search for lower electronic states, 2 runs (112 to 148 atoms): 245 to 403 s each on 16 vCPUs (AMD EPYC, Intel Xeon).", "optB88-vdW single point on a slab in our DFT code, with a search for lower electronic states, 2 runs (112 to 148 atoms): 60 to 75 s each on 16 vCPUs (AMD EPYC).", "RPBE single point on a slab in our DFT code, with a search for lower electronic states, 2 runs (112 to 148 atoms): 50 to 52 s each on 16 vCPUs (AMD EPYC, Intel Xeon).", "searches for saddles and their ends with a learned potential, and not DFT (148 atoms): 35 s on one shared H100.", "rev-vdW-DF2 force constants of an adsorbate by finite differences in our DFT code, 6 runs (148 atoms): 950 to 3,169 s each on 16 vCPUs (AMD EPYC, Intel Xeon)."]}